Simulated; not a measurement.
{"material": "Au₅Sn with Pt on 4 of 20 Au sites and Pb on 1 of 4 Sn sites", "family": "alloyed compounds of solder joints and wire bonds", "design": {"compound": "Au5Sn", "pad_additive": "Pt", "pad_percent": 20, "solder_additive": "Pb", "solder_percent": 30}, "formula": "Au16Pt4Sn3Pb", "started_from": "a measured structure of the plain compound (Osada et al., Transactions of the Japan Institute of Metals, 1974; Crystallography Open Database 1510571)", "space_group_of_that_start": "R32", "method": "r²SCAN, at 0 K, with the cell and atoms relaxed and without spin–orbit coupling", "check_against_measurements": {"summary": "For plain compounds the change of volume passed its check against diffraction, where differences between two missed by 1.6 percentage points (root mean square, 106 crystals), or 2.1 for those of Fe and Co (19). So did an additive's effect on it in alloys without Fe or Co, missing by 0.8 in 10 series. The heat was compared with calorimetry on 52 crystals, and on 11 additions, whose effects it missed by 3.7 kJ for each mole of atoms, against a bar of 2.5, and the energy above rivals is unchecked.", "properties": {"change of volume": {"bar": "missed, with an error in an additive's effect of 1.01 percentage points in alloys with Fe or Co, the only ones that missed, against a bar of 1 and 1.7 for predicting no change", "least_change_taken_as_resolved": "2.2 percentage points"}, "heat of reaction": {"bar": "missed, with an error in a change of 11 kJ for each mole of atoms, against a bar of 8 and 27 for predicting no change", "least_change_taken_as_resolved": "11.1 kJ/mol of atoms"}}}, "warnings": "The compound is in the lowest of the ordered structures that were tried, which isn't always the one that is known, and it may form only when hot or under pressure. Most measured compounds of Cu, Ni, Fe and Co give out more heat than is calculated, so a positive heat needn't mean that one doesn't form. The rivals are the elements and a list of binary compounds, calculated in the same way, with no solid solutions or ternary compounds. Phonons aren't tested.", "volume_change_on_forming_from_the_solid_elements_percent": -3.13, "heat_of_formation_kJ_per_mole_of_atoms": -5.12, "energy_above_its_rivals_kJ_per_mole_of_atoms": 13.49, "rivals_lowest_mixture_by_shares_of_the_atoms": {"Au": 0.667, "PtPb": 0.083, "PtSn": 0.25}, "largest_move_of_an_atom_on_relaxing_angstrom": 0.69, "largest_strain_of_the_cells_shape_percent": 6.9, "passes_the_test_of_stability": false, "test_of_stability": "On relaxing, no atom moves by over 0.6 Å and the cell's shape strains by at most 12%. The crystal also lies at most 5 kJ for each mole of atoms above its rivals, or, if the compound without additives already lies above its own rivals, at most 5 kJ more than that.", "volume_cubic_angstrom_per_atom": 18.39, "density_g_per_cm3": 16.912, "structure_before_relaxing": {"cell_angstrom": [[7.62, 0.0, 0.0], [0.7355, 7.5844, 0.0], [3.4422, 3.1245, 7.555]], "symbols": ["Au", "Pt", "Au", "Au", "Au", "Pb", "Au", "Pt", "Au", "Au", "Au", "Sn", "Pt", "Au", "Au", "Au", "Au", "Sn", "Pt", "Au", "Au", "Au", "Au", "Sn"], "fractional_positions": [[0.25395, 0.25395, 0.8307], [0.24605, 0.24605, 0.1693], [0.58685, 0.41315, 0.5], [0.33157, 0.66842, 0.66315], [0.58157, 0.41842, 0.83685], [0.75, 0.75, 0.5], [0.75395, 0.75395, 0.8307], [0.74605, 0.74605, 0.1693], [0.08685, 0.91315, 0.5], [0.83157, 0.16842, 0.66315], [0.08158, 0.91842, 0.83685], [0.25, 0.25, 0.5], [0.50395, 0.00395, 0.3307], [0.49605, 0.99605, 0.6693], [0.83685, 0.16315, -0.0], [0.58157, 0.41842, 0.16315], [0.83158, 0.16843, 0.33685], [0.0, 0.5, -0.0], [0.00395, 0.50395, 0.3307], [0.99605, 0.49605, 0.6693], [0.33685, 0.66315, -0.0], [0.08158, 0.91842, 0.16315], [0.33158, 0.66843, 0.33685], [0.5, -0.0, -0.0]]}, "structure_after_relaxing": {"cell_angstrom": [[7.7703, -0.2493, -0.1774], [0.4917, 7.8774, 0.1188], [3.2448, 3.2932, 7.1782]], "symbols": ["Au", "Pt", "Au", "Au", "Au", "Pb", "Au", "Pt", "Au", "Au", "Au", "Sn", "Pt", "Au", "Au", "Au", "Au", "Sn", "Pt", "Au", "Au", "Au", "Au", "Sn"], "fractional_positions": [[0.24809, 0.29754, 0.78294], [0.29054, 0.2114, 0.12434], [0.57538, 0.41788, 0.46106], [0.27877, 0.70187, 0.71063], [0.55886, 0.46343, 0.7949], [0.74506, 0.77072, 0.43468], [0.74576, 0.7936, 0.79204], [0.81108, 0.71516, 0.11485], [0.07668, 0.91853, 0.46941], [0.77391, 0.19867, 0.71424], [0.06775, 0.98252, 0.77848], [0.2551, 0.27582, 0.42549], [0.47782, 0.01161, 0.3683], [0.45318, 1.0073, 0.72233], [0.87302, 0.12733, 0.03671], [0.64581, 0.39475, 0.11483], [0.80333, 0.15232, 0.39415], [0.03276, 0.4501, 0.05659], [-0.00911, 0.48891, 0.36632], [0.94888, 0.50994, 0.71761], [0.36887, 0.62475, 0.03905], [0.14492, 0.89161, 0.11666], [0.29817, 0.6473, 0.39681], [0.53442, -0.05255, 0.06766]]}, "additives_sites": "One ordered arrangement, the lowest that the learned potential PET-MAD found on relaxing candidates. It also gave the starting volume.", "run_times": ["search of arrangements with the learned potential PET-MAD (24 atoms): 154 s on 16 vCPUs (AMD EPYC).", "r²SCAN relaxation of the cell (24 atoms): 1,306 s on 16 vCPUs (AMD EPYC).", "r²SCAN relaxation of the cell, 2 runs (24 atoms): 2,322 to 4,893 s each on 60 vCPUs (AMD EPYC).", "r²SCAN bands in the DFT code (24 atoms): 198 s on 60 vCPUs (AMD EPYC)."]}